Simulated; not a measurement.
{"material": "amorphous SiO₂/largely crystalline HfO₂ with an oxide layer of 75% Gd and 25% Ba", "family": "dipole layers between amorphous silica and largely crystalline hafnia", "design": {"dopant": "Ba", "codopant": "Gd", "share": 75}, "added_cations_1e14_per_cm2": {"Ba": 1.81, "Gd": 5.44}, "method": "Learned potentials made this structure. NEP89 quenched the two films, and PET-MAD relaxed them, and then, with every mass set to 25 u, melted the middle of the stack at 5000 K, held it at 3200 K for 4.5 ps, cooled it to 1400 K in 9 ps and then to 100 K, and relaxed it. r²SCAN in VASP at 420 eV (PAW, Γ point, dipole correction) then relaxed it for up to 12 steps, towards 0.12 eV/Å. Atoms tagged 0 stayed where the potentials put them, and those tagged 2 moved as one body. A threshold shift is the vacuum step of a blank, which is the same stack with a layer of HfO₂, less this stack's. The learned potential is poor for open 4f shells, so it melted Y in place of Gd, and only the DFT relaxation tells the two apart. There Gd is trivalent, with its 4f electrons held in the core, so their levels are left out of the gap. Our DFT code has no PAW file of Eu, Gd or Yb with 4f in the core, so VASP calculated these cells. The undoped ones are our DFT code's.", "check_against_measurements": "This method missed its check: for six elements, differences between mean shifts were 0.32 V off, where 0.25 was allowed and predicting no change gives 0.44. That supports a large change's direction, and not its size. The other quantities are unchecked. No measured shift was compared for Ba. Measured with Gd alone, in other stacks: about −0.35 V from a cap of unknown dose, though +0.11 V without the gate's silicon overlayer (Caraveo-Frescas et al., Applied Physics Letters, 2012).", "limits": "There is no silicon channel, gate metal or fixed charge, and the layer was put at the interface by hand. The potentials have no explicit long-range electrostatics. PET-MAD's energies favour large dipoles more than r²SCAN's do, so it probably exaggerates differences between layers. The slab's free faces can set its gap. The melt's height is fixed by an assumed volume for each oxide, which the added thickness mostly repeats.", "note": "This is one small glass. Its step scatters from glass to glass by 0.6 to 1.2 V, depending on the layer, so only the mean of many is a prediction. A state's shares are of its weight inside VASP's PAW spheres, and another division would give other shares.", "zero_of_the_shifts": "The blank only adds HfO₂ to HfO₂, which should shift nothing, yet its vacuum step lies 0.26 ± 0.05 V from that of the stack with no layer, for an unknown cause. So the zero of these shifts is unsure by about that much, and those from the blank were mostly more negative than the measured ones.", "threshold_shift_of_all_cells_V": {"mean": -0.857, "standard_error": 0.074, "cells": 128, "mean_from_the_stack_with_no_layer": -0.592}, "r2SCAN": {"vacuum_step_hafnia_less_silica_eV": 0.328, "slab_gap_eV": 2.896, "highest_filled_state_shares": {"Si": 0.0, "O": 0.89, "Hf": 0.04, "Gd": 0.07, "Ba": 0.0}, "lowest_empty_state_shares": {"Si": 0.39, "O": 0.6, "Hf": 0.0, "Gd": 0.01, "Ba": 0.0}, "threshold_shift_V": -2.349, "largest_force_left_eV_per_angstrom": 0.137, "dopants": {"Ba": {"effective_coordination_number": 4.11, "oxygen_bond_angstrom": 2.636, "share_of_its_oxygens_on_Si": 0.7, "share_of_its_oxygens_on_Hf": 0.2}, "Gd": {"effective_coordination_number": 5.15, "oxygen_bond_angstrom": 2.274, "share_of_its_oxygens_on_Si": 0.39, "share_of_its_oxygens_on_Hf": 0.57}}, "Si_O_Si_bridges": 42, "oxygens_on_one_Si": 11, "O_O_bonds": 0}, "structure_from_the_learned_potentials": {"cell_angstrom": [10.5, 10.5, 29.0], "elements": "Si O O Si O O Si O O O O O O O O O O O Si Si O Si O O O O Si Si O O Si O O Si Si O Si O Si Si O O O O Si Si O O O O O O O Si Si O O O Si Si Si O O Si O O O Si O O O Si O Hf Hf O Hf O O O Hf O O Hf O O O O O O Hf Hf Hf O O O O Hf O Hf Hf O O Hf Hf O O Hf O Hf Hf O Hf O Hf O Hf O O O O O Hf O O Hf O O O Hf O O O O O O O O O O O Hf O Hf Gd O Gd O O O O O O Gd O O O Gd Gd Ba Gd O Ba", "tags": "1101100101110010011011110110010001000101000001111001001000110110100010101112221221122122211212112222111212211222211211112211221211212112212211121111111111111111111", "positions_angstrom": [[2.815, 9.509, 10.834], [3.454, 6.901, 9.404], [6.627, 9.704, 5.208], [9.707, 1.406, 11.686], [7.29, 4.722, 10.035], [6.718, 4.893, 7.402], [4.509, 2.993, 8.115], [5.898, 2.892, 8.946], [7.6, 8.615, 7.5], [9.494, 2.605, 12.706], [2.313, 5.844, 11.445], [6.771, 9.899, 9.761], [5.556, 5.339, 5.065], [1.045, 4.351, 5.726], [3.922, 9.884, 9.718], [8.348, 3.036, 8.065], [1.243, 9.675, 5.339], [7.4, 6.069, 12.254], [0.708, 6.063, 11.058], [0.204, 8.68, 6.115], [3.474, 8.191, 11.617], [7.056, 10.371, 11.344], [2.637, 0.115, 11.993], [0.5, 6.952, 9.7], [4.457, 6.346, 7.184], [8.255, 1.028, 11.102], [3.622, 6.691, 10.987], [7.862, 9.688, 6.285], [9.864, 2.401, 6.028], [0.36, 4.523, 10.381], [4.021, 10.445, 8.225], [7.293, 3.114, 5.617], [2.915, 6.08, 5.092], [0.378, 3.217, 9.55], [3.371, 5.82, 8.247], [4.822, 3.277, 6.536], [7.117, 3.914, 8.646], [9.18, 8.826, 9.655], [1.555, 5.878, 5.981], [6.722, 6.108, 10.83], [3.652, 4.265, 8.664], [3.831, 10.454, 5.104], [1.917, 5.953, 7.562], [3.85, 1.557, 8.314], [6.113, 4.17, 6.063], [1.475, 0.204, 13.185], [5.074, 5.982, 11.175], [7.721, 9.096, 12.031], [5.904, 0.592, 12.17], [1.891, 1.73, 5.957], [5.171, 9.845, 7.243], [1.518, 1.589, 13.986], [8.015, 0.734, 6.773], [0.844, 2.901, 6.462], [7.971, 8.971, 15.844], [9.223, 9.119, 5.607], [2.683, 10.059, 7.389], [0.941, 3.118, 8.075], [0.22, 8.498, 9.287], [7.626, 8.663, 9.153], [2.395, 0.167, 5.902], [10.346, 6.544, 12.273], [7.899, 8.013, 17.132], [8.362, 2.306, 6.594], [1.37, 9.298, 10.122], [4.749, 7.971, 5.185], [0.517, 7.113, 5.724], [4.431, 6.442, 5.57], [7.0, 7.268, 9.736], [0.293, 8.938, 7.722], [0.044, 1.876, 10.274], [5.069, 9.499, 5.644], [0.094, 0.646, 16.421], [6.553, 2.056, 19.804], [9.11, 3.822, 18.783], [3.74, 9.093, 22.116], [4.858, 7.345, 22.405], [6.223, 0.342, 23.877], [2.398, 7.466, 19.782], [3.739, 5.598, 22.116], [4.856, 0.344, 22.402], [10.356, 0.368, 20.192], [2.942, 7.362, 16.351], [7.521, 9.087, 23.505], [3.74, 2.096, 22.114], [2.397, 9.38, 18.008], [8.991, 5.591, 22.116], [6.267, 2.088, 21.918], [8.666, 0.338, 23.927], [7.61, 0.181, 19.463], [1.174, 9.15, 19.756], [2.273, 9.092, 23.509], [1.303, 5.606, 19.867], [3.416, 3.845, 23.928], [0.04, 5.279, 18.308], [5.155, 3.845, 20.222], [8.665, 3.836, 23.926], [4.855, 3.846, 22.402], [8.67, 7.339, 23.933], [7.518, 2.087, 23.503], [3.853, 0.302, 18.48], [5.134, 0.371, 20.228], [0.036, 7.054, 16.592], [2.27, 2.094, 23.504], [6.408, 9.006, 19.804], [0.974, 3.844, 23.878], [8.992, 9.087, 22.116], [3.723, 7.371, 18.192], [2.428, 3.819, 20.011], [10.11, 7.339, 22.408], [10.106, 3.839, 22.403], [1.021, 9.082, 21.925], [7.521, 5.588, 23.505], [7.913, 2.267, 18.021], [9.316, 0.524, 18.17], [3.422, 7.346, 23.935], [1.332, 2.06, 19.865], [10.388, 7.262, 20.168], [7.657, 3.772, 20.163], [2.429, 0.299, 20.073], [6.269, 9.085, 21.921], [6.228, 7.339, 23.879], [3.862, 3.902, 18.482], [10.396, 3.864, 20.376], [6.224, 3.842, 23.877], [2.27, 5.594, 23.508], [7.534, 2.548, 14.912], [1.017, 2.088, 21.92], [5.088, 5.674, 18.276], [9.265, 7.092, 18.248], [6.268, 5.589, 21.92], [7.863, 10.492, 16.523], [1.018, 5.588, 21.923], [2.659, 2.01, 18.245], [5.247, 2.157, 18.272], [3.416, 0.345, 23.927], [8.99, 2.086, 22.113], [7.659, 7.455, 19.741], [0.979, 7.338, 23.884], [0.975, 0.344, 23.878], [0.563, 3.589, 15.756], [6.486, 5.655, 19.745], [5.154, 7.325, 20.298], [10.106, 0.338, 22.403], [0.902, 8.977, 16.172], [0.026, 0.178, 12.36], [2.274, 2.084, 16.047], [1.749, 9.466, 14.165], [2.596, 5.555, 18.273], [10.18, 9.126, 18.283], [5.056, 9.046, 18.265], [3.381, 3.861, 16.471], [10.416, 2.227, 18.431], [6.39, 1.612, 16.421], [9.372, 8.878, 14.992], [6.866, 8.541, 14.745], [4.215, 0.659, 16.317], [9.753, 2.161, 14.908], [8.607, 7.693, 13.225], [6.867, 3.048, 12.562], [1.517, 5.461, 16.386], [7.979, 5.43, 18.255], [4.502, 9.264, 14.281]]}, "structure_after_r2SCAN": {"cell_angstrom": [10.5, 10.5, 29.0], "elements": "Si O O Si O O Si O O O O O O O O O O O Si Si O Si O O O O Si Si O O Si O O Si Si O Si O Si Si O O O O Si Si O O O O O O O Si Si O O O Si Si Si O O Si O O O Si O O O Si O Hf Hf O Hf O O O Hf O O Hf O O O O O O Hf Hf Hf O O O O Hf O Hf Hf O O Hf Hf O O Hf O Hf Hf O Hf O Hf O Hf O O O O O Hf O O Hf O O O Hf O O O O O O O O O O O Hf O Hf Gd O Gd O O O O O O Gd O O O Gd Gd Ba Gd O Ba", "tags": "1101100101110010011011110110010001000101000001111001001000110110100010101112221221122122211212112222111212211222211211112211221211212112212211121111111111111111111", "positions_angstrom": [[2.857, 9.491, 10.82], [3.467, 6.887, 9.408], [6.627, 9.704, 5.208], [9.898, 1.357, 11.684], [7.295, 4.773, 10.002], [6.718, 4.893, 7.402], [4.509, 2.993, 8.115], [5.9, 2.898, 8.933], [7.6, 8.615, 7.5], [9.675, 2.563, 12.691], [2.348, 5.818, 11.445], [6.867, 10.019, 9.65], [5.556, 5.339, 5.065], [1.045, 4.351, 5.726], [3.958, 9.839, 9.691], [8.348, 3.036, 8.065], [1.243, 9.675, 5.339], [7.446, 6.15, 12.216], [0.754, 6.046, 11.02], [0.204, 8.68, 6.115], [3.488, 8.18, 11.612], [7.149, 10.574, 11.206], [2.705, 0.156, 11.906], [0.566, 6.913, 9.644], [4.457, 6.346, 7.184], [8.516, 1.021, 10.948], [3.646, 6.685, 10.993], [7.862, 9.688, 6.285], [9.864, 2.401, 6.028], [0.414, 4.511, 10.374], [4.021, 10.445, 8.225], [7.293, 3.114, 5.617], [2.915, 6.08, 5.092], [0.535, 3.182, 9.599], [3.371, 5.82, 8.247], [4.822, 3.277, 6.536], [7.117, 3.914, 8.646], [9.203, 8.736, 9.668], [1.555, 5.878, 5.981], [6.726, 6.149, 10.812], [3.652, 4.265, 8.664], [3.831, 10.454, 5.104], [1.917, 5.953, 7.562], [3.85, 1.557, 8.314], [6.113, 4.17, 6.063], [1.644, 0.168, 13.171], [5.095, 5.979, 11.174], [7.627, 9.265, 11.997], [6.065, 1.006, 11.88], [1.891, 1.73, 5.957], [5.171, 9.845, 7.243], [1.679, 1.555, 13.959], [8.015, 0.734, 6.773], [0.844, 2.901, 6.462], [8.252, 8.969, 15.84], [9.223, 9.119, 5.607], [2.683, 10.059, 7.389], [0.941, 3.118, 8.075], [0.252, 8.464, 9.284], [7.641, 8.689, 9.15], [2.395, 0.167, 5.902], [10.366, 6.582, 12.188], [8.178, 8.022, 17.132], [8.362, 2.306, 6.594], [1.403, 9.265, 10.111], [4.749, 7.971, 5.185], [0.517, 7.113, 5.724], [4.431, 6.442, 5.57], [6.941, 7.338, 9.736], [0.293, 8.938, 7.722], [0.358, 1.831, 10.351], [5.069, 9.499, 5.644], [0.388, 0.612, 16.434], [6.83, 2.037, 19.752], [9.392, 3.795, 18.732], [4.031, 9.065, 22.045], [5.149, 7.317, 22.334], [6.514, 0.314, 23.806], [2.666, 7.427, 19.784], [4.03, 5.57, 22.045], [5.146, 0.316, 22.331], [10.636, 0.353, 20.13], [3.313, 7.329, 16.349], [7.812, 9.059, 23.434], [4.031, 2.068, 22.043], [2.68, 9.313, 18.014], [9.282, 5.563, 22.046], [6.558, 2.06, 21.848], [8.956, 0.31, 23.856], [7.879, 0.145, 19.406], [1.454, 9.114, 19.721], [2.564, 9.064, 23.438], [1.577, 5.567, 19.824], [3.707, 3.817, 23.858], [0.325, 5.243, 18.262], [5.44, 3.811, 20.16], [8.956, 3.808, 23.855], [5.146, 3.818, 22.331], [8.961, 7.311, 23.862], [7.809, 2.059, 23.432], [4.11, 0.253, 18.481], [5.419, 0.334, 20.17], [0.281, 7.03, 16.579], [2.561, 2.066, 23.434], [6.695, 8.981, 19.751], [1.265, 3.816, 23.807], [9.283, 9.059, 22.045], [4.036, 7.313, 18.264], [2.702, 3.789, 19.96], [10.4, 7.311, 22.337], [10.396, 3.811, 22.332], [1.312, 9.054, 21.854], [7.812, 5.56, 23.434], [8.195, 2.23, 17.988], [9.602, 0.508, 18.174], [3.713, 7.318, 23.864], [1.609, 2.035, 19.821], [10.662, 7.226, 20.106], [7.932, 3.745, 20.095], [2.696, 0.264, 20.043], [6.56, 9.057, 21.85], [6.519, 7.311, 23.808], [4.137, 3.858, 18.46], [10.675, 3.841, 20.312], [6.515, 3.814, 23.806], [2.561, 5.566, 23.437], [7.741, 2.562, 14.898], [1.308, 2.06, 21.85], [5.383, 5.621, 18.236], [9.54, 7.07, 18.232], [6.559, 5.561, 21.849], [8.19, 10.499, 16.486], [1.309, 5.56, 21.852], [2.949, 1.972, 18.242], [5.512, 2.122, 18.238], [3.707, 0.317, 23.856], [9.281, 2.058, 22.042], [7.925, 7.424, 19.706], [1.27, 7.31, 23.813], [1.266, 0.316, 23.807], [0.78, 3.553, 15.74], [6.782, 5.618, 19.695], [5.412, 7.299, 20.203], [10.397, 0.31, 22.332], [1.148, 8.958, 16.171], [0.139, 0.101, 12.418], [2.512, 2.014, 16.032], [1.989, 9.424, 14.118], [2.9, 5.537, 18.266], [10.441, 9.104, 18.266], [5.339, 9.015, 18.212], [3.647, 3.814, 16.456], [10.701, 2.213, 18.39], [6.605, 1.535, 16.362], [9.618, 8.866, 14.944], [7.106, 8.578, 14.766], [4.419, 0.563, 16.316], [9.952, 2.098, 14.918], [8.681, 7.846, 13.115], [7.078, 3.215, 12.614], [1.784, 5.417, 16.372], [8.273, 5.416, 18.229], [4.601, 8.862, 14.689]]}, "run_times": ["melt and quench of 2 cells with the learned potential PET-MAD, 64 runs (163 atoms): 2,073 to 5,103 s each on 4 vCPUs (AMD EPYC, Intel Xeon).", "r²SCAN relaxation in VASP, 128 runs (163 atoms): 1,079 to 4,768 s each on 16 vCPUs (AMD EPYC, Intel Xeon).", "HSE06 single point in VASP, 4 runs (163 atoms): 1,829 to 2,457 s each on 16 vCPUs (AMD EPYC, Intel Xeon)."]}